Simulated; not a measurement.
{"formula": "Sr2NiPaO6", "space_group": "C2/m", "property": "electric field gradients and quadrupole couplings", "method": {"name": "r²SCAN+U (U = 2.4 eV on Ni)", "program": "our DFT code", "known_error": "In our tests on 74 crystals, none a known magnet or with a U, 83 quadrupole couplings lay typically 10% from the measured ones, but small ones can be far off, and in four salts with nearly degenerate d orbitals Fe's Mössbauer splittings were mostly 1.6 to 3 times too large."}, "notes": ["The gradients are for atoms at rest. Vzz is the tensor's principal value of largest size. A coupling is the size of eQVzz/h, for the isotope's tabulated quadrupole moment Q (Stone, IAEA, INDC(NDS)-0833, 2021). A site's number counts its element's sites in the structure's order.", "Spin–orbit coupling is left out, which can move the gradients at and beside Pa. In our tests it moved some heavy elements' by next to nothing, and Bi's in Bi₂Se₃ by over half.", "The gradient at Ni is less sure than the known error says. In our repeats of gradients over 0.3 × 10²¹ V/m² that passed our other checks, our DFT code's and VASP's sizes differed by over a quarter at 17 of 48 sites of Ni and 12 of 44 of Ir, against 4% of all others.", "The gradients are those of the magnetic state, whose order, uneven filling of the orbitals or slight distortion can give a site a gradient or an asymmetry that the structure's symmetry forbids. Where it makes a site's atoms differ, the largest is given. An NQR line leaves out the hyperfine field of that order, which would split it.", "The remaining notes are on the crystal's structure and ground state.", "Few compounds of Pa have been made, so a missing competing phase is likelier than usual.", "In our tests on oxides, the gap in r²SCAN with a U missed measured ones by 0.5 eV on average, and was about as often too wide as too narrow.", "r²SCAN+U can choose the wrong magnetic order, or give one to a crystal that really has none."], "caution": "Some of these results are doubtful; see the notes after them.", "structure": {"cell": {"a": 10.002, "b": 5.636, "c": 5.742, "beta": 122.85}, "sites": [["Sr", "4i", 0.2569, 0, 0.7711], ["Ni", "2a", 0, 0, 0], ["Pa", "2d", 0, 0.5, 0.5], ["O", "4i", 0.2534, 0, 0.327], ["O", "8j", 0.0396, 0.236, 0.8079]], "relaxed_in": "r²SCAN+U (U = 2.4 eV on Ni)", "starting_structure": "a calculated one from the Alexandria database"}, "values": {"sites": {"Sr": {"Vzz_1e21_V_per_m2": -2.96, "asymmetry": 0.82, "isotope": "87Sr", "quadrupole_coupling_size_MHz": 21.9, "highest_NQR_line_MHz": 3.44}, "Ni": {"Vzz_1e21_V_per_m2": -2.73, "asymmetry": 0.03, "isotope": "61Ni", "quadrupole_coupling_size_MHz": 10.7, "highest_NQR_line_MHz": 5.34}, "Pa": {"Vzz_1e21_V_per_m2": null}, "O1": {"Vzz_1e21_V_per_m2": -1.46, "asymmetry": 0.67, "Vzz_axis": "at 56° to its shortest bond (to Pa)", "isotope": "17O", "quadrupole_coupling_size_MHz": 0.907, "highest_NQR_line_MHz": 0.253}, "O2": {"Vzz_1e21_V_per_m2": 7.11, "asymmetry": 0.06, "Vzz_axis": "towards a neighbouring Ni", "isotope": "17O", "quadrupole_coupling_size_MHz": 4.4, "highest_NQR_line_MHz": 1.32}}}, "ground_state": {"method": "r²SCAN+U", "program": "our DFT code", "energy_above_hull_meV_per_atom": 53, "magnetic_order": "ferromagnetic", "kind_of_order_is_decided_in_this_method": false}, "notes_on_the_results": {"notes": ["In 10²¹ V/m², Vzz comes out as +16.4 (asymmetry 0.78) at Pa. That isn't given as a value, since the f shell may be partly filled, and this calculation can't be relied on for which of its orbitals are filled.", "By Löwdin's projections, O1's p orbital along the axis of Vzz holds 1.64 electrons, and the two across it 1.62 each on average; O2's p orbital along the axis of Vzz holds 1.52 electrons, and the two across it 1.69 each on average. These counts move charge from anions to cations, so they compare only between sites with like neighbours, and to about 0.03 electron. In our tests an imbalance of under 0.2 electron followed the gradient poorly.", "Where the asymmetry is near 1, Vzz's sign and axis say little.", "The remaining notes are on the crystal's structure and ground state.", "The magnetic order is undecided, since the lowest states are too close to rank with confidence.", "The gap depends on the order: in r²SCAN+U and on the same k-points, another state, with opposed spins and no net moment, has a gap that is 0.18 eV wider.", "The electrons with a U may settle in several states, and this is the lowest that a search found in this cell."]}, "run_times": {"this_property": ["Our DFT code, r²SCAN+U single point with electric field gradients (10 atoms, 320 k-points, spin-polarised): 36 s on 16 vCPUs (Intel Xeon).", "Our DFT code, r²SCAN+U single point (10 atoms, 320 k-points, spin-polarised): 31 s on 16 vCPUs (Intel Xeon).", "Together these used 18 vCPU-minutes."]}}